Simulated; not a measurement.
{"formula": "YZnPO", "space_group": "R-3m", "property": "point defect", "of": {"defect": "C on P's site"}, "method": {"name": "HSE06 supercell at one k-point, with the atoms held where r²SCAN left them after a search in PBEsol, and corrected for its size", "program": "VASP 6.6.1, with our DFT code for the band gap and the permittivities, and pydefect 0.10.1 for the correction", "known_error": "Only two deep acceptors' levels were checked, which were 0.06 and 0.13 eV deeper than measured."}, "notes": ["Charges from +1 to −1 were calculated, in a supercell of 56 atoms whose images lie 10.3 Å apart. There, at one mean-value k-point, away from Γ, VASP relaxed eight defect structures with PBEsol, and then, with r²SCAN, the best at each charge that the defect held. A relaxation stops, often at its first step in the second functional, once it is predicted to gain under 4 meV more in the first or 8 meV in the second, and that gain is counted. One that runs out of steps may have up to 50 meV left. The size correction (after Kumagai and Oba) uses a static permittivity of 16 to 21 by axis.", "Only the nearest neighbours are listed, so longer bonds may be left out.", "A shallow level's depth isn't the hybrid's own, since the model takes its mass and permittivity from the study in r²SCAN.", "The remaining notes are on the crystal's structure and ground state.", "The gap in r²SCAN is typically 20 to 30% too narrow, by our tests."], "caution": "Some of these results are doubtful; see the notes after them.", "values": {"host_band_gap_eV": 2.04, "stable_charges": [0, -1], "transition_levels": [{"charges": "0/-1", "above_valence_band_eV": 0.02, "below_conduction_band_eV": 2.02, "kind": "shallow acceptor"}]}, "structure": {"cell": {"a": 3.875, "c": 30.299}, "sites": [["Y", "6c", 0, 0, 0.1203], ["Zn", "6c", 0, 0, 0.3037], ["P", "6c", 0, 0, 0.3877], ["O", "6c", 0, 0, 0.1945]], "relaxed_in": "r²SCAN", "starting_structure": "a calculated one from the Materials Project"}, "ground_state": {"method": "r²SCAN", "program": "our DFT code", "energy_above_hull_meV_per_atom": 0, "magnetic_order": "none"}, "notes_on_the_results": {"notes": ["VASP then ran HSE06 on two of the defect's structures and on the perfect cell, with the atoms held. Those are the states that were stable in r²SCAN or might become so, and the hybrid hasn't tested any other charge. The valence-band top is the perfect cell's highest level, moved by r²SCAN's step from its k-point to the true top, and the gap of 2.0 eV is HSE06's by our DFT code.", "As the Fermi level rises through the gap, the defect's charge goes from 0 to −1. (0/−1) is shallow: no deeper state of its hole was found, and a hydrogen-like model with a calculated band mass of 0.53 free-electron masses binds it by roughly 0.023 eV. No positive state was found to be stable in the gap.", "Counting from the valence-band top, the study from r²SCAN's energies, in the same gap, has (0/−1) shallow, about 0.023 eV from the valence-band top by a hydrogen-like model.", "At a charge of −1, it has 4 Zn at 2.04 to 2.59 Å and 3 Y at 2.78 Å, where P had 4 Zn at 2.36 to 2.54 Å and 3 Y at 3.00 Å.", "In HSE06 some of the charge is in a band at a charge of 0, so that state is left out.", "These further numbers aren't settled. A state at a charge of 0 isn't counted, since some of the charge is in a band. If it is counted, then by HSE06's own states, at 0 and −1, (0/−1) lies 0.09 eV above the valence-band top. The energy of so spread a hole depends on the cell. At its one k-point, the perfect crystal's highest filled level lies 0.23 eV below the valence-band top, and the hole gains up to 0.14 eV by exchange with itself.", "The remaining notes are on the crystal's structure and ground state.", "Learned potentials relaxed some other structures of this formula and put them higher, and DFT didn't calculate them, so one may still be lower."]}, "run_times": {"this_property": ["Our DFT code, r²SCAN single point (8 atoms, 100 k-points): 6 s on 4 vCPUs (AMD EPYC).", "Our DFT code, HSE06 single point with band energies (8 atoms, 100 k-points, bands at 2 k-points): 32 s on 16 vCPUs (AMD EPYC).", "Our DFT code, r²SCAN single point with band energies (8 atoms, 169 k-points, bands at 4 k-points): 7 s on 4 vCPUs (AMD EPYC).", "Our DFT code, r²SCAN DFPT Γ-point phonons, permittivity and Born charges with their ground state (8 atoms, 121 k-points, further k-points of its own for the field's response): 25 s on 16 vCPUs (AMD EPYC).", "pydefect, finite-size charge corrections, 8 runs: 3 s each on 4 vCPUs (AMD EPYC), summing to 24 s.", "Its runs, timed or not, include those on the perfect crystal, and the semilocal search for the defect's structures."]}}